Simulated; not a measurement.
{"series": "Capture at the levels of Ge_Zn in zinc-blende ZnS", "what_changes": "the charge", "about": "These values are gathered from the members' own records, and the series may have further members that aren't given here. A pair of members is compared in the methods that have both. The methods disagree on it if two put it in opposite orders, each by more than any stated margin, and it's otherwise too close to tell if one is within that margin. Signs are counted likewise. A percentage is null where the mean size is within the margin. Agreement between methods doesn't show that they're right.", "quantities": [{"quantity": "the level above the valence band, in eV", "methods_and_checks": ["DFT, in supercells of 120 to 224 sites, with the screened hybrid HSE06, r²SCAN with 1/ε∞ of exact exchange (DD-r²SCAN), the middle-range hybrid HISS and plain r²SCAN. Each has its own band edges and its own curves, along the line between the two charges' minima. A small v is a vacancy. HSE06's levels passed their lab check, missing 55 measured ones, mostly in Si, Ge and GaN, by 0.13 eV on average (10% of the gap), while HISS's and r²SCAN's failed it. HSE06's differences within a host missed by 0.14 eV, nearly their own mean size, its only three in oxides were about 0.4 eV too shallow, and no gate oxide or silicon nitride was checked."], "members": [{"member": "(+2/+1)", "HSE06": 1.67, "DD-r²SCAN": 1.89, "HISS": 2.07, "r²SCAN": 1.07}, {"member": "(+1/0)", "HSE06": 1.69, "DD-r²SCAN": 1.95, "HISS": 1.98, "r²SCAN": 1.21}], "agreement": {"margin": 0.03, "all methods": {"on_each_member's_sign": {"disagree": 0}, "on_each_pair's_order": {"agree": 0}}, "DD-r²SCAN against HSE06": {"on_each_member's_sign": {"disagree": 0}, "on_each_pair's_order": {"agree": 0, "disagree": 0}, "mean_difference": 0.24, "mean_absolute_difference_as_percent_of_the_mean_size": 14.3, "mean_absolute_difference_in_changes_between_members_as_percent_of_their_mean_size": null}, "HISS against HSE06": {"on_each_member's_sign": {"disagree": 0}, "on_each_pair's_order": {"agree": 0, "disagree": 0}, "mean_difference": 0.345, "mean_absolute_difference_as_percent_of_the_mean_size": 20.5, "mean_absolute_difference_in_changes_between_members_as_percent_of_their_mean_size": null}, "r²SCAN against HSE06": {"on_each_member's_sign": {"disagree": 0}, "on_each_pair's_order": {"agree": 0, "disagree": 0}, "mean_difference": -0.54, "mean_absolute_difference_as_percent_of_the_mean_size": 32.1, "mean_absolute_difference_in_changes_between_members_as_percent_of_their_mean_size": null}}}, {"quantity": "the mean of the two charges' relaxation energies, in eV", "methods_and_checks": ["DFT, in supercells of 120 to 224 sites, with the screened hybrid HSE06, r²SCAN with 1/ε∞ of exact exchange (DD-r²SCAN), the middle-range hybrid HISS and plain r²SCAN. Each has its own band edges and its own curves, along the line between the two charges' minima. A small v is a vacancy. These missed their lab check: 20 in HSE06, mostly in GaN, were too large by 0.17 eV on average (53% of their mean), as an offset and not a factor, though changes within a host were good to 28%."], "members": [{"member": "(+2/+1)", "HSE06": 0.81, "DD-r²SCAN": 0.86, "HISS": 0.92, "r²SCAN": 0.76}, {"member": "(+1/0)", "HSE06": 0.63, "DD-r²SCAN": 0.65, "HISS": 0.71}]}, {"quantity": "the classical barrier to capturing an electron, in eV, where the level is in the gap and the curves give one under 2.5", "methods_and_checks": ["DFT, in supercells of 120 to 224 sites, with the screened hybrid HSE06, r²SCAN with 1/ε∞ of exact exchange (DD-r²SCAN), the middle-range hybrid HISS and plain r²SCAN. Each has its own band edges and its own curves, along the line between the two charges' minima. A small v is a vacancy. These missed their lab check: half of 16 in HSE06 were 0.12 to 2.3 eV where the measured activation energy is under 0.09, so a high one doesn't show that the real capture is slow."], "members": [{"member": "(+2/+1)", "note": "HSE06's, DD-r²SCAN's, HISS's and r²SCAN's rest on an extended curve."}, {"member": "(+1/0)", "note": "HSE06's, DD-r²SCAN's, HISS's and r²SCAN's rest on an extended curve."}]}, {"quantity": "the classical barrier to capturing a hole, in eV, where the level is in the gap and the curves give one under 2.5", "methods_and_checks": ["DFT, in supercells of 120 to 224 sites, with the screened hybrid HSE06, r²SCAN with 1/ε∞ of exact exchange (DD-r²SCAN), the middle-range hybrid HISS and plain r²SCAN. Each has its own band edges and its own curves, along the line between the two charges' minima. A small v is a vacancy. These missed their lab check: half of 16 in HSE06 were 0.12 to 2.3 eV where the measured activation energy is under 0.09, so a high one doesn't show that the real capture is slow."], "members": [{"member": "(+2/+1)", "r²SCAN": 0.05}, {"member": "(+1/0)"}]}]}